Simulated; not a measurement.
{"formula": "Sr3Au2In9", "space_group": "Immm", "property": "electric field gradients and quadrupole couplings", "method": {"name": "r²SCAN", "program": "dft", "known_error": "These runs use's own PAW data, which differ from the ground state's."}, "notes": ["The gradients are for atoms at rest. Vzz is the tensor's principal value of largest size. A coupling is the size of eQVzz/h, for the isotope's tabulated quadrupole moment Q (Stone, IAEA, INDC(NDS)-0833, 2021). A site's number counts its element's sites in the structure's order.", "Spin–orbit coupling is left out, which can move the gradients at and beside Au and In. In our tests it moved some heavy elements' by next to nothing, and Bi's in Bi₂Se₃ by over half."], "caution": "Some of these results are doubtful; see the notes after them.", "values": {"sites": {"Sr1": {"Vzz_1e21_V_per_m2": 1.6, "asymmetry": 0.89, "isotope": "87Sr", "quadrupole_coupling_size_MHz": 11.8, "highest_NQR_line_MHz": 1.84}, "Sr2": {"Vzz_1e21_V_per_m2": 1.37, "asymmetry": 0.81, "isotope": "87Sr", "quadrupole_coupling_size_MHz": 10.1, "highest_NQR_line_MHz": 1.59}, "Au": {"Vzz_1e21_V_per_m2": -5.03, "asymmetry": 0.26, "Vzz_axis": "along c", "isotope": "197Au", "quadrupole_coupling_size_MHz": 66.5, "highest_NQR_line_MHz": 33.6}, "In1": {"Vzz_1e21_V_per_m2": -8.06, "asymmetry": 0.27, "isotope": "115In", "quadrupole_coupling_size_MHz": 150, "highest_NQR_line_MHz": 24.9}, "In2": {"Vzz_1e21_V_per_m2": 7.81, "asymmetry": 0.99, "isotope": "115In", "quadrupole_coupling_size_MHz": 146, "highest_NQR_line_MHz": 22.3}, "In3": {"Vzz_1e21_V_per_m2": -2.67, "asymmetry": 0.72, "isotope": "115In", "quadrupole_coupling_size_MHz": 49.8, "highest_NQR_line_MHz": 7.94}}}, "structure": {"cell": {"a": 4.801, "b": 11.097, "c": 13.819}, "sites": [["Sr", "2a", 0, 0, 0], ["Sr", "4i", 0, 0, 0.3123], ["Au", "4h", 0, 0.1979, 0.5], ["In", "2d", 0.5, 0, 0.5], ["In", "8l", 0, 0.2821, 0.135], ["In", "8l", 0, 0.3681, 0.3432]], "relaxed_in": "r²SCAN", "starting_structure": "a calculated one from the Alexandria database"}, "ground_state": {"method": "r²SCAN", "program": "dft", "energy_above_hull_meV_per_atom": 50, "magnetic_order": "none"}, "notes_on_the_results": {"notes": ["By Löwdin's projections in the DFT code, Au's d orbitals hold 9.66 electrons, and dxy + dx²−y² − (dxz + dyz)/2 − dz² is +0.02, with z along the axis of Vzz. These counts move charge from anions to cations, so they compare only between sites with like neighbours, and to about 0.03 electron. A positive imbalance makes Vzz more positive, but uneven p orbitals, which aren't counted, often outweigh it.", "The gradient at Au is less sure than the known error says. Those of linear gold(I) were 11 to 38% too small, and those of square-planar gold(III) up to 1.9 mm/s off, most of all where the measured one is near zero.", "At Sr1, Sr2, In1, In2 and In3, a coarser mesh of k-points may change the gradient by up to a quarter, or by 0.04 × 10²¹ V/m² where it is small.", "Where the asymmetry is near 1, Vzz's sign and axis say little."]}, "run_times": {"this_property": ["r²SCAN single point with electric field gradients (14 atoms, 640 k-points): 68 s on 4 vCPUs (Intel Xeon).", "r²SCAN single point with electric field gradients on a coarser k-mesh as a check (14 atoms, 288 k-points): 29 s on 4 vCPUs (Intel Xeon).", "r²SCAN single point (14 atoms, 288 k-points): 16 s on 16 vCPUs (AMD EPYC).", "Together these used 11 vCPU-minutes."]}}